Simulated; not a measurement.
{"formula": "CrSn2V3(PO4)6", "space_group": "P1", "property": "electric field gradients and quadrupole couplings", "method": {"name": "r²SCAN+U (U = 1 eV on Cr and 1 eV on V)", "program": "dft", "known_error": "In our tests on 74 crystals, none a known magnet or with a U, 83 quadrupole couplings lay typically 10% from the measured ones, but small ones can be far off, and in four salts with nearly degenerate d orbitals Fe's Mössbauer splittings were mostly 1.6 to 3 times too large."}, "notes": ["The gradients are for atoms at rest. Vzz is the tensor's principal value of largest size. A coupling is the size of eQVzz/h, for the isotope's tabulated quadrupole moment Q (Stone, IAEA, INDC(NDS)-0833, 2021). A site's number counts its element's sites in the structure's order.", "Spin–orbit coupling is left out, which can move the gradients at and beside Sn. In our tests it moved some heavy elements' by next to nothing, and Bi's in Bi₂Se₃ by over half.", "The gradients are those of the magnetic state, whose order, uneven filling of the orbitals or slight distortion can give a site a gradient or an asymmetry that the structure's symmetry forbids. Where it makes a site's atoms differ, the largest is given. An NQR line leaves out the hyperfine field of that order, which would split it.", "The remaining notes are on the crystal's structure and ground state.", "In our tests on oxides, the gap in r²SCAN with a U missed measured ones by 0.5 eV on average, and was about as often too wide as too narrow.", "r²SCAN+U can choose the wrong magnetic order, or give one to a crystal that really has none.", "With a U, an order of the d orbitals can distort a crystal far more than it really does."], "caution": "Some of these results are doubtful; see the notes after them.", "structure": {"cell": {"a": 8.318, "b": 8.329, "c": 8.984, "alpha": 62.65, "beta": 62.52, "gamma": 60.16}, "sites": [["Cr", "1a", 0, 0, 0], ["Sn", "1a", 0.3596, 0.3649, 0.9131], ["Sn", "1a", 0.8699, 0.8585, 0.4042], ["V", "1a", 0.1994, 0.202, 0.4017], ["V", "1a", 0.498, 0.4999, 0.5044], ["V", "1a", 0.7019, 0.6998, 0.9019], ["P", "1a", 0.0994, 0.8125, 0.7128], ["P", "1a", 0.3113, 0.5976, 0.2074], ["P", "1a", 0.3767, 0.1002, 0.7107], ["P", "1a", 0.5942, 0.8862, 0.2092], ["P", "1a", 0.8117, 0.3766, 0.7126], ["P", "1a", 0.8846, 0.3103, 0.2117], ["O", "1a", 0.0729, 0.2352, 0.2545], ["O", "1a", 0.1222, 0.82, 0.8686], ["O", "1a", 0.1447, 0.8007, 0.1802], ["O", "1a", 0.1475, 0.967, 0.5416], ["O", "1a", 0.1897, 0.1218, 0.8646], ["O", "1a", 0.2408, 0.4443, 0.239], ["O", "1a", 0.2573, 0.6121, 0.6857], ["O", "1a", 0.3366, 0.5644, 0.3806], ["O", "1a", 0.3386, 0.155, 0.5369], ["O", "1a", 0.443, 0.0783, 0.2418], ["O", "1a", 0.4432, 0.2594, 0.6844], ["O", "1a", 0.4927, 0.592, 0.0521], ["O", "1a", 0.5361, 0.904, 0.7365], ["O", "1a", 0.5597, 0.7201, 0.3813], ["O", "1a", 0.5873, 0.869, 0.0521], ["O", "1a", 0.6098, 0.4448, 0.6888], ["O", "1a", 0.7149, 0.3417, 0.3825], ["O", "1a", 0.7981, 0.8755, 0.1825], ["O", "1a", 0.8152, 0.5317, 0.7538], ["O", "1a", 0.8255, 0.1867, 0.8627], ["O", "1a", 0.8749, 0.4888, 0.0562], ["O", "1a", 0.8763, 0.1431, 0.185], ["O", "1a", 0.9003, 0.8174, 0.7473], ["O", "1a", 0.9645, 0.3566, 0.5356]], "relaxed_in": "r²SCAN+U (U = 1 eV on Cr and 1 eV on V)", "starting_structure": "a calculated one from the Materials Project"}, "values": {"sites": {"Cr": {"Vzz_1e21_V_per_m2": -0.43, "asymmetry": 0.5, "isotope": "53Cr", "quadrupole_coupling_size_MHz": 1.57, "highest_NQR_line_MHz": 0.817}, "Sn1": {"Vzz_1e21_V_per_m2": -19.7, "asymmetry": 0.04}, "Sn2": {"Vzz_1e21_V_per_m2": -20.2, "asymmetry": 0.1}, "V1": {"Vzz_1e21_V_per_m2": 8.05, "asymmetry": 0.26, "Vzz_axis": "at 17° to its shortest bond (to O)", "isotope": "51V", "quadrupole_coupling_size_MHz": 10.1, "highest_NQR_line_MHz": 2.16}, "V2": {"Vzz_1e21_V_per_m2": -9.35, "asymmetry": 0.83, "Vzz_axis": "at 63° to its shortest bond (to O)", "isotope": "51V", "quadrupole_coupling_size_MHz": 11.8, "highest_NQR_line_MHz": 2.33}, "V3": {"Vzz_1e21_V_per_m2": -8.4, "asymmetry": 0.06, "Vzz_axis": "towards a neighbouring O", "isotope": "51V", "quadrupole_coupling_size_MHz": 10.6, "highest_NQR_line_MHz": 2.26}, "P1": {"Vzz_1e21_V_per_m2": 2.42, "asymmetry": 0.48}, "P2": {"Vzz_1e21_V_per_m2": -2.34, "asymmetry": 0.52}, "P3": {"Vzz_1e21_V_per_m2": -3.07, "asymmetry": 0.77}, "P4": {"Vzz_1e21_V_per_m2": -2.51, "asymmetry": 0.56}, "P5": {"Vzz_1e21_V_per_m2": 2.22, "asymmetry": 0.52}, "P6": {"Vzz_1e21_V_per_m2": -2.94, "asymmetry": 0.54}, "O1": {"Vzz_1e21_V_per_m2": 9.6, "asymmetry": 0.23, "isotope": "17O", "quadrupole_coupling_size_MHz": 5.95, "highest_NQR_line_MHz": 1.77}, "O2": {"Vzz_1e21_V_per_m2": 9.54, "asymmetry": 0.42, "isotope": "17O", "quadrupole_coupling_size_MHz": 5.9, "highest_NQR_line_MHz": 1.71}, "O3": {"Vzz_1e21_V_per_m2": 9.18, "asymmetry": 0.77, "isotope": "17O", "quadrupole_coupling_size_MHz": 5.68, "highest_NQR_line_MHz": 1.56}, "O4": {"Vzz_1e21_V_per_m2": 10.3, "asymmetry": 0.19, "isotope": "17O", "quadrupole_coupling_size_MHz": 6.37, "highest_NQR_line_MHz": 1.9}, "O5": {"Vzz_1e21_V_per_m2": 9.64, "asymmetry": 0.38, "isotope": "17O", "quadrupole_coupling_size_MHz": 5.97, "highest_NQR_line_MHz": 1.74}, "O6": {"Vzz_1e21_V_per_m2": 9.88, "asymmetry": 0.44, "isotope": "17O", "quadrupole_coupling_size_MHz": 6.11, "highest_NQR_line_MHz": 1.77}, "O7": {"Vzz_1e21_V_per_m2": 9.13, "asymmetry": 0.75, "isotope": "17O", "quadrupole_coupling_size_MHz": 5.65, "highest_NQR_line_MHz": 1.56}, "O8": {"Vzz_1e21_V_per_m2": 9.68, "asymmetry": 0.26, "isotope": "17O", "quadrupole_coupling_size_MHz": 5.99, "highest_NQR_line_MHz": 1.77}, "O9": {"Vzz_1e21_V_per_m2": 9.61, "asymmetry": 0.15, "isotope": "17O", "quadrupole_coupling_size_MHz": 5.95, "highest_NQR_line_MHz": 1.78}, "O10": {"Vzz_1e21_V_per_m2": 9.55, "asymmetry": 0.16, "isotope": "17O", "quadrupole_coupling_size_MHz": 5.91, "highest_NQR_line_MHz": 1.76}, "O11": {"Vzz_1e21_V_per_m2": 9.05, "asymmetry": 0.75, "isotope": "17O", "quadrupole_coupling_size_MHz": 5.6, "highest_NQR_line_MHz": 1.54}, "O12": {"Vzz_1e21_V_per_m2": 9.48, "asymmetry": 0.2, "isotope": "17O", "quadrupole_coupling_size_MHz": 5.87, "highest_NQR_line_MHz": 1.75}, "O13": {"Vzz_1e21_V_per_m2": 9.15, "asymmetry": 0.23, "isotope": "17O", "quadrupole_coupling_size_MHz": 5.66, "highest_NQR_line_MHz": 1.68}, "O14": {"Vzz_1e21_V_per_m2": 9.49, "asymmetry": 0.22, "isotope": "17O", "quadrupole_coupling_size_MHz": 5.87, "highest_NQR_line_MHz": 1.75}, "O15": {"Vzz_1e21_V_per_m2": 9.39, "asymmetry": 0.11, "isotope": "17O", "quadrupole_coupling_size_MHz": 5.81, "highest_NQR_line_MHz": 1.74}, "O16": {"Vzz_1e21_V_per_m2": 9.02, "asymmetry": 0.79, "isotope": "17O", "quadrupole_coupling_size_MHz": 5.58, "highest_NQR_line_MHz": 1.53}, "O17": {"Vzz_1e21_V_per_m2": 9.57, "asymmetry": 0.12, "isotope": "17O", "quadrupole_coupling_size_MHz": 5.92, "highest_NQR_line_MHz": 1.77}, "O18": {"Vzz_1e21_V_per_m2": 9.25, "asymmetry": 0.77, "isotope": "17O", "quadrupole_coupling_size_MHz": 5.73, "highest_NQR_line_MHz": 1.57}, "O19": {"Vzz_1e21_V_per_m2": 9.7, "asymmetry": 0.28, "isotope": "17O", "quadrupole_coupling_size_MHz": 6.01, "highest_NQR_line_MHz": 1.77}, "O20": {"Vzz_1e21_V_per_m2": 9.74, "asymmetry": 0.37, "isotope": "17O", "quadrupole_coupling_size_MHz": 6.03, "highest_NQR_line_MHz": 1.76}, "O21": {"Vzz_1e21_V_per_m2": 9.15, "asymmetry": 0.19, "isotope": "17O", "quadrupole_coupling_size_MHz": 5.66, "highest_NQR_line_MHz": 1.69}, "O22": {"Vzz_1e21_V_per_m2": 9.24, "asymmetry": 0.74, "isotope": "17O", "quadrupole_coupling_size_MHz": 5.72, "highest_NQR_line_MHz": 1.58}, "O23": {"Vzz_1e21_V_per_m2": 9.38, "asymmetry": 0.13, "isotope": "17O", "quadrupole_coupling_size_MHz": 5.8, "highest_NQR_line_MHz": 1.74}, "O24": {"Vzz_1e21_V_per_m2": 9.94, "asymmetry": 0.2, "isotope": "17O", "quadrupole_coupling_size_MHz": 6.15, "highest_NQR_line_MHz": 1.83}}}, "ground_state": {"method": "r²SCAN+U", "program": "dft", "energy_above_hull_meV_per_atom": 54, "magnetic_order": "ferromagnetic", "kind_of_order_is_decided_in_this_method": false}, "notes_on_the_results": {"notes": ["By Löwdin's projections, V1's d orbitals hold 3.04 electrons, and dxy + dx²−y² − (dxz + dyz)/2 − dz² is +0.60, with z along the axis of Vzz; V2's d orbitals hold 3.07 electrons, and dxy + dx²−y² − (dxz + dyz)/2 − dz² is −0.54, with z along the axis of Vzz; V3's d orbitals hold 3.11 electrons, and dxy + dx²−y² − (dxz + dyz)/2 − dz² is −0.70, with z along the axis of Vzz. These counts move charge from anions to cations, so they compare only between sites with like neighbours, and to about 0.03 electron. A positive imbalance makes Vzz more positive, but uneven p orbitals, which aren't counted, often outweigh it.", "Where the asymmetry is near 1, Vzz's sign and axis say little.", "The remaining notes are on the crystal's structure and ground state.", "The crystal's relaxation began in space group R3 with 36 atoms in the primitive cell, and didn't keep that symmetry.", "The magnetic order is undecided, since the lowest states are too close to rank with confidence.", "The electrons with a U may settle in several states, and this is the lowest that a search found in this cell."]}, "run_times": {"this_property": ["r²SCAN+U single point with electric field gradients (36 atoms, 96 k-points, spin-polarised): 3.9 min on 16 vCPUs (AMD EPYC).", "r²SCAN+U single point (36 atoms, 96 k-points, spin-polarised): 3.7 min on 16 vCPUs (AMD EPYC).", "Together these used 2.0 vCPU-hours."]}}